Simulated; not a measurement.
{"material": "amorphous SiO₂/largely crystalline HfO₂ with an oxide layer of 75% Eu and 25% Rb", "family": "dipole layers between amorphous silica and largely crystalline hafnia", "design": {"dopant": "Rb", "codopant": "Eu", "share": 75}, "added_cations_1e14_per_cm2": {"Eu": 5.44, "Rb": 1.81}, "method": "Learned potentials made this structure. NEP89 quenched the two films, and PET-MAD relaxed them, and then, with every mass set to 25 u, melted the middle of the stack at 5000 K, held it at 3200 K for 4.5 ps, cooled it to 1400 K in 9 ps and then to 100 K, and relaxed it. r²SCAN in VASP at 420 eV (PAW, Γ point, dipole correction) then relaxed it for up to 12 steps, towards 0.12 eV/Å. Atoms tagged 0 stayed where the potentials put them, and those tagged 2 moved as one body. A threshold shift is the vacuum step of a blank, which is the same stack with a layer of HfO₂, less this stack's. The learned potential is poor for open 4f shells, so it melted Y in place of Eu, and only the DFT relaxation tells the two apart. There Eu is trivalent, with its 4f electrons held in the core, so their levels are left out of the gap. Our DFT code has no PAW file of Eu, Gd or Yb with 4f in the core, so VASP calculated these cells. The undoped ones are our DFT code's.", "check_against_measurements": "This method missed its check: for six elements, differences between mean shifts were 0.32 V off, where 0.25 was allowed and predicting no change gives 0.44. That supports a large change's direction, and not its size. The other quantities are unchecked. No measured shift was compared for Eu. No measured shift was compared for Rb.", "limits": "There is no silicon channel, gate metal or fixed charge, and the layer was put at the interface by hand. The potentials have no explicit long-range electrostatics. PET-MAD's energies favour large dipoles more than r²SCAN's do, so it probably exaggerates differences between layers. The slab's free faces can set its gap. The melt's height is fixed by an assumed volume for each oxide, which the added thickness mostly repeats.", "note": "This is one small glass. Its step scatters from glass to glass by 0.6 to 1.2 V, depending on the layer, so only the mean of many is a prediction. A state's shares are of its weight inside VASP's PAW spheres, and another division would give other shares.", "zero_of_the_shifts": "The blank only adds HfO₂ to HfO₂, which should shift nothing, yet its vacuum step lies 0.26 ± 0.05 V from that of the stack with no layer, for an unknown cause. So the zero of these shifts is unsure by about that much, and those from the blank were mostly more negative than the measured ones.", "threshold_shift_of_all_cells_V": {"mean": -0.809, "standard_error": 0.083, "cells": 127, "mean_from_the_stack_with_no_layer": -0.547}, "r2SCAN": {"vacuum_step_hafnia_less_silica_eV": 0.29, "slab_gap_eV": 3.086, "highest_filled_state_shares": {"Si": 0.0, "O": 0.93, "Hf": 0.05, "Eu": 0.02, "Rb": 0.0}, "lowest_empty_state_shares": {"Si": 0.51, "O": 0.49, "Hf": 0.0, "Eu": 0.0, "Rb": 0.01}, "threshold_shift_V": -0.911, "largest_force_left_eV_per_angstrom": 0.586, "dopants": {"Eu": {"effective_coordination_number": 4.99, "oxygen_bond_angstrom": 2.286, "share_of_its_oxygens_on_Si": 0.48, "share_of_its_oxygens_on_Hf": 0.56}, "Rb": {"effective_coordination_number": 7.23, "oxygen_bond_angstrom": 2.932, "share_of_its_oxygens_on_Si": 0.79, "share_of_its_oxygens_on_Hf": 0.29}}, "Si_O_Si_bridges": 42, "oxygens_on_one_Si": 12, "O_O_bonds": 0}, "structure_from_the_learned_potentials": {"cell_angstrom": [10.5, 10.5, 30.0], "elements": "Si O O Si Si O O O O Si O O O Si O Si O Si O O O O Si O Si Si Si Si O O Si O O O Si Si Si Si O O O O Si O O O Si O O O O O O O O Si O O O O O O O O O Si O Si O Si O Si O O O Hf O O Hf O Hf Hf Hf O O Hf Hf O Hf O O O Hf O Hf O O O O O Hf Hf O O Hf O Hf O O O O O O Hf Hf O O Hf O O O O O Hf O Hf O O O Hf O Hf O O O Hf Hf O O Hf O O O O O O Eu Rb O O Eu Rb O Eu O O O Eu O Eu O Eu", "tags": "011110101110101011011100011100110011010010000101001111111101111000100001212211212121211222211211112122212211112111122122121122222212211212112121111111111111111111", "positions_angstrom": [[6.169, 8.598, 8.801], [0.502, 10.347, 12.021], [9.807, 3.054, 10.244], [9.705, 10.01, 11.176], [9.409, 6.212, 11.947], [3.147, 6.063, 7.042], [2.22, 9.284, 13.739], [7.966, 6.501, 6.298], [5.58, 8.216, 10.308], [8.109, 8.333, 13.296], [2.346, 3.879, 15.989], [3.481, 0.656, 8.461], [9.252, 2.961, 15.782], [1.668, 5.991, 7.732], [6.804, 7.586, 12.682], [1.436, 3.488, 6.433], [2.935, 0.371, 11.603], [4.979, 3.402, 13.239], [7.749, 8.847, 8.992], [2.917, 5.886, 14.168], [5.053, 1.3, 10.455], [2.082, 8.386, 11.24], [9.06, 3.06, 6.778], [9.16, 4.525, 7.423], [2.323, 1.757, 8.649], [9.819, 3.247, 11.926], [3.791, 6.114, 12.822], [1.808, 6.85, 10.819], [2.502, 4.258, 5.42], [5.231, 5.897, 5.642], [8.822, 7.855, 9.676], [8.94, 4.682, 12.132], [0.892, 1.212, 9.171], [1.892, 6.64, 9.212], [5.58, 8.439, 11.99], [3.08, 5.331, 15.689], [6.396, 6.218, 6.786], [1.987, 9.704, 12.195], [6.425, 4.864, 7.723], [9.197, 1.808, 7.812], [9.254, 7.141, 13.293], [5.918, 7.503, 7.641], [6.14, 3.351, 7.146], [2.119, 2.193, 7.097], [5.834, 2.175, 8.215], [2.871, 2.606, 9.927], [3.899, 4.96, 6.069], [5.721, 9.925, 12.548], [10.445, 3.09, 5.838], [4.702, 3.563, 6.397], [3.92, 10.472, 15.45], [4.745, 3.123, 14.77], [0.386, 6.325, 11.36], [9.083, 2.011, 12.624], [4.335, 7.629, 12.664], [3.618, 1.756, 11.145], [4.997, 5.035, 12.877], [9.067, 0.606, 10.173], [7.493, 2.953, 6.263], [2.914, 5.878, 11.481], [8.36, 6.883, 10.881], [10.044, 8.752, 10.194], [6.357, 2.868, 12.652], [9.209, 6.753, 8.629], [0.376, 6.528, 6.811], [5.028, 0.92, 8.88], [8.532, 9.556, 12.222], [9.854, 1.72, 9.294], [5.696, 10.062, 8.38], [9.309, 6.097, 7.181], [1.32, 4.409, 7.792], [2.343, 10.172, 15.146], [7.33, 10.239, 22.763], [0.686, 3.514, 12.7], [2.076, 2.504, 24.528], [5.581, 3.875, 23.053], [1.712, 9.344, 16.436], [0.251, 8.854, 18.769], [3.832, 6.459, 24.156], [5.802, 6.732, 19.917], [2.08, 3.874, 23.055], [5.368, 10.248, 19.193], [9.08, 9.125, 23.056], [5.71, 0.697, 17.482], [5.583, 5.313, 24.579], [7.324, 2.745, 20.392], [0.225, 7.573, 20.395], [7.329, 7.713, 22.571], [0.332, 6.46, 24.156], [0.327, 7.712, 22.571], [9.08, 7.755, 24.529], [5.478, 8.981, 20.965], [2.077, 10.296, 18.509], [5.582, 0.064, 24.578], [8.02, 1.884, 16.756], [9.03, 0.381, 17.433], [3.544, 6.116, 19.159], [9.058, 3.834, 20.928], [2.077, 7.754, 24.531], [4.575, 5.355, 16.288], [2.079, 9.124, 23.057], [7.332, 6.46, 24.155], [3.825, 7.712, 22.572], [3.954, 3.3, 18.525], [0.33, 1.211, 24.153], [0.33, 10.238, 22.765], [0.164, 2.557, 20.383], [9.604, 5.918, 16.828], [2.197, 6.26, 16.682], [7.347, 9.403, 19.195], [0.326, 2.462, 22.569], [0.688, 6.229, 19.043], [2.084, 3.409, 20.745], [9.016, 5.07, 18.453], [7.319, 7.83, 20.466], [9.08, 0.063, 24.579], [3.824, 2.462, 22.57], [5.386, 6.284, 17.887], [0.332, 4.989, 22.766], [2.081, 0.062, 24.58], [5.877, 1.346, 20.271], [5.578, 2.505, 24.524], [7.14, 5.475, 17.852], [3.875, 7.636, 20.365], [2.083, 5.312, 24.581], [3.831, 1.211, 24.154], [9.077, 2.505, 24.525], [3.83, 4.988, 22.766], [5.578, 7.755, 24.527], [9.08, 3.876, 23.053], [8.845, 1.334, 20.443], [7.331, 1.212, 24.152], [3.83, 10.238, 22.766], [2.027, 8.438, 20.879], [3.758, 8.939, 18.826], [5.58, 9.126, 23.055], [4.022, 2.555, 20.336], [7.326, 2.464, 22.569], [1.606, 1.047, 14.795], [9.262, 10.287, 19.283], [9.081, 5.314, 24.579], [9.193, 8.918, 20.953], [7.331, 4.991, 22.763], [8.802, 6.568, 19.919], [5.751, 8.012, 17.111], [7.796, 3.07, 18.452], [2.105, 4.598, 18.384], [6.564, 4.593, 10.537], [5.615, 3.772, 20.951], [3.515, 0.701, 19.757], [0.669, 2.875, 14.762], [7.419, 5.258, 14.946], [6.97, 1.145, 15.23], [5.939, 9.668, 15.765], [7.81, 9.014, 14.681], [0.089, 3.613, 18.708], [2.247, 1.318, 17.439], [7.249, 0.999, 13.095], [0.657, 0.724, 19.674], [4.019, 2.103, 16.517], [3.757, 2.776, 12.351], [0.537, 7.48, 16.993]]}, "structure_after_r2SCAN": {"cell_angstrom": [10.5, 10.5, 30.0], "elements": "Si O O Si Si O O O O Si O O O Si O Si O Si O O O O Si O Si Si Si Si O O Si O O O Si Si Si Si O O O O Si O O O Si O O O O O O O O Si O O O O O O O O O Si O Si O Si O Si O O O Hf O O Hf O Hf Hf Hf O O Hf Hf O Hf O O O Hf O Hf O O O O O Hf Hf O O Hf O Hf O O O O O O Hf Hf O O Hf O O O O O Hf O Hf O O O Hf O Hf O O O Hf Hf O O Hf O O O O O O Eu Rb O O Eu Rb O Eu O O O Eu O Eu O Eu", "tags": "011110101110101011011100011100110011010010000101001111111101111000100001212211212121211222211211112122212211112111122122121122222212211212112121111111111111111111", "positions_angstrom": [[6.169, 8.598, 8.801], [0.518, 10.41, 11.912], [9.841, 3.092, 10.163], [9.696, 10.032, 11.173], [9.418, 6.236, 11.922], [3.147, 6.063, 7.042], [2.184, 9.275, 13.634], [7.966, 6.501, 6.298], [5.624, 8.226, 10.331], [8.208, 8.354, 13.37], [1.933, 4.22, 15.55], [3.481, 0.656, 8.461], [8.59, 3.31, 15.307], [1.668, 5.991, 7.732], [6.834, 7.678, 12.782], [1.436, 3.488, 6.433], [2.962, 0.382, 11.527], [4.988, 3.51, 13.304], [7.749, 8.847, 8.992], [2.445, 6.236, 13.796], [5.091, 1.312, 10.468], [2.1, 8.435, 11.156], [9.06, 3.06, 6.778], [9.16, 4.525, 7.423], [2.323, 1.757, 8.649], [9.853, 3.346, 11.836], [3.636, 6.229, 12.748], [1.808, 6.896, 10.786], [2.502, 4.258, 5.42], [5.231, 5.897, 5.642], [8.843, 7.882, 9.662], [8.893, 4.727, 11.956], [0.892, 1.212, 9.171], [1.892, 6.64, 9.212], [5.601, 8.462, 12.011], [2.386, 5.774, 15.335], [6.396, 6.218, 6.786], [1.978, 9.751, 12.111], [6.425, 4.864, 7.723], [9.197, 1.808, 7.812], [9.302, 7.133, 13.288], [5.918, 7.503, 7.641], [6.14, 3.351, 7.146], [2.119, 2.193, 7.097], [5.834, 2.175, 8.215], [2.91, 2.615, 9.927], [3.899, 4.96, 6.069], [5.664, 9.934, 12.615], [10.445, 3.09, 5.838], [4.702, 3.563, 6.397], [3.546, 10.748, 15.381], [5.011, 3.25, 14.879], [0.391, 6.385, 11.332], [9.146, 2.097, 12.547], [4.345, 7.674, 12.64], [3.643, 1.787, 11.178], [4.753, 5.121, 13.03], [9.011, 0.646, 10.199], [7.493, 2.953, 6.263], [3.009, 5.946, 11.292], [8.359, 6.978, 10.901], [10.047, 8.806, 10.155], [6.336, 3.21, 12.504], [9.209, 6.753, 8.629], [0.376, 6.528, 6.811], [5.028, 0.92, 8.88], [8.573, 9.57, 12.266], [9.854, 1.72, 9.294], [5.696, 10.062, 8.38], [9.309, 6.097, 7.181], [1.32, 4.409, 7.792], [2.048, 10.366, 14.896], [6.664, 10.823, 22.291], [0.656, 3.714, 12.649], [1.41, 3.087, 24.057], [4.914, 4.459, 22.582], [1.226, 9.685, 16.149], [-0.429, 9.39, 18.312], [3.166, 7.042, 23.684], [5.082, 7.294, 19.65], [1.414, 4.457, 22.584], [4.804, 10.765, 18.688], [8.413, 9.709, 22.584], [5.408, 1.176, 17.012], [4.916, 5.897, 24.108], [6.667, 3.242, 19.926], [-0.438, 8.165, 19.958], [6.662, 8.297, 22.1], [-0.334, 7.044, 23.684], [-0.339, 8.296, 22.1], [8.413, 8.338, 24.057], [4.827, 9.608, 20.494], [1.4, 10.801, 17.994], [4.915, 0.647, 24.107], [7.329, 2.258, 16.269], [8.515, 0.913, 17.004], [2.848, 6.752, 18.745], [8.389, 4.387, 20.44], [1.411, 8.337, 24.059], [3.834, 5.953, 16.025], [1.413, 9.708, 22.586], [6.665, 7.044, 23.683], [3.158, 8.296, 22.101], [3.393, 3.966, 18.149], [-0.336, 1.794, 23.682], [-0.336, 10.822, 22.294], [-0.482, 3.024, 19.968], [8.878, 6.252, 16.638], [1.279, 6.613, 16.129], [6.747, 9.934, 18.744], [-0.34, 3.045, 22.098], [-0.013, 6.725, 18.732], [1.448, 3.906, 20.295], [8.385, 5.506, 18.306], [6.663, 8.378, 20.024], [8.414, 0.647, 24.108], [3.157, 3.045, 22.098], [4.746, 6.685, 17.663], [-0.335, 5.573, 22.294], [1.414, 0.646, 24.108], [5.202, 1.856, 19.831], [4.911, 3.089, 24.053], [6.436, 5.784, 17.884], [3.207, 8.273, 19.934], [1.416, 5.896, 24.109], [3.164, 1.795, 23.682], [8.411, 3.089, 24.053], [3.164, 5.572, 22.294], [4.911, 8.338, 24.056], [8.414, 4.459, 22.582], [8.22, 1.863, 20.056], [6.664, 1.795, 23.68], [3.163, 10.821, 22.294], [1.364, 9.094, 20.416], [3.158, 9.529, 18.379], [4.913, 9.709, 22.583], [3.407, 3.102, 19.902], [6.659, 3.048, 22.097], [1.35, 1.124, 14.235], [8.631, 10.844, 18.849], [8.415, 5.897, 24.108], [8.525, 9.503, 20.512], [6.665, 5.574, 22.292], [8.156, 7.14, 19.614], [5.358, 8.34, 16.858], [7.212, 3.419, 18.01], [1.413, 5.162, 18.012], [6.312, 5.049, 10.576], [4.966, 4.293, 20.496], [2.964, 1.401, 18.851], [0.206, 2.869, 14.717], [6.918, 5.588, 14.941], [6.856, 1.088, 14.702], [5.598, 9.866, 15.307], [8.063, 8.874, 14.842], [-0.548, 4.063, 18.32], [1.353, 1.806, 16.804], [7.167, 1.215, 12.619], [0.061, 1.228, 19.265], [3.473, 2.516, 16.357], [3.814, 2.693, 12.48], [-0.42, 8.016, 16.437]]}, "run_times": ["melt and quench of 2 cells with the learned potential PET-MAD, 64 runs (162 atoms): 2,958 to 5,435 s each on 4 vCPUs (AMD EPYC, Intel Xeon).", "r²SCAN relaxation in VASP, 127 runs (162 atoms): 1,085 to 6,194 s each on 16 vCPUs (AMD EPYC, Intel Xeon).", "HSE06 single point in VASP, 4 runs (162 atoms): 1,265 to 1,934 s each on 16 vCPUs (AMD EPYC, Intel Xeon)."]}